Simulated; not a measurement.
{"pair": "Co–Ba", "atomic_numbers": [27, 56], "series": ["Short-range repulsion between Co and another atom", "Short-range repulsion between Ba and another atom"], "about": "The energy of two neutral atoms as they're pushed together, over that of the separate atoms in the same method. It sets how an ion scatters and slows in plasma etching, sputtering and implantation. Each value is that of the lowest electronic state found with the nuclei at rest. A real collision can be too fast to stay in that state, and can eject electrons, and in a solid the neighbours change the last few eV.", "method": "All-electron calculations in PySCF, spin-unrestricted, with scalar relativity (spin-free X2C), Gaussian nuclei, density fitting and no spin–orbit coupling. The basis is Dyall's uncontracted all-electron triple-zeta one, to which we added even-tempered diffuse functions, and d and f functions in its gaps. It has no counterpoise correction. Of the functionals, r²SCAN is the main one, and only ωB97M-V has a term for dispersion.", "search": "At each distance r²SCAN searched the spins and the numbers of filled σ, π, δ and φ orbitals, in the like double-zeta basis, with real orbitals and the symmetry C2v. It moved one electron at a time, tried the neighbouring distances' configurations and orbitals, and tried opposite spins on the two atoms. The other methods ranked up to twelve of its configurations within 2 eV of its lowest, in that basis. Its own lowest few and each of theirs were then run in the triple-zeta basis, where each method gives its lowest. They all start from r²SCAN's orbitals, so they can miss a state that it puts higher or lacks, as where Hartree–Fock would part the two spins further, or slide into another of the same symmetry. No solution's stability was tested, so one may be a saddle point, and too high. For each free atom, up to eight within 2 eV were run in every method. A d-block atom was also run from every high-spin filling of its s and d orbitals, and of their hybrids. Under about 100 eV, Hartree–Fock then made a like search of its own for the pair, and gives the lower of its two results. MP2 and CCSD(T) weren't run on that search's states.", "correlated_methods": "CCSD(T) is unrestricted MP2 in the triple-zeta basis, plus the difference between CCSD(T) and MP2 in the double-zeta one, without its highest empty orbitals. For the pair it's the lowest over the configurations that are lowest in r²SCAN, ωB97M-V or MP2. A run with an amplitude over 0.6 has broken down, and isn't counted, for the pair or for an atom. CCSD(T) also needs the same Hartree–Fock determinant in both bases. So under 100 eV it isn't given where a jump in the difference between their MP2 correlation energies suggests otherwise, as at about 0.2% of points. MP2 and CCSD(T) correlate the outer 19 of the 83 electrons, and are given only at distances where a gap still lies between those and the rest. In MP2 tests of four heavy pairs that freeze shallow shells, that raised the repulsion by up to 4% at 20 to 110 eV, and by up to 16% at a few eV.", "formulas": "ZBL, Kr–C and Molière aren't calculations of this pair. They're the general screened Coulomb formulas that simulators of sputtering and implantation use, with the last two on Firsov's screening length, as in SDTrimSP's manual (Mutzke et al., report IPP 2019-02).", "numerical_checks": "A sample of 89 pairs was searched again, about twice as widely. Atoms with open d shells are the hardest to search, and there is one such atom in 39 of those pairs, and two in 14. Of the sample's 1845 distances, the second search was over 0.05 eV lower at 5 (at worst by 0.08 eV, for Mg–La at 2.2 Å, or 4% of its energy of 2.11 eV), and the first at 4 (at worst by 0.12 eV, for Br–Zr at 2 Å, or 7.1% of its energy of -1.67 eV). At 24 test geometries of 12 pairs, a much finer grid, exact integrals on the same density, and dropping fewer nearly dependent functions each moved r²SCAN's repulsion by at most 0.004 eV, and at most 0.7%.", "lab_check": "This sort of pair hasn't been checked against measurements, which we have only for pairs of noble gases. Pairs of noble gases missed our check against 26 curves of 14 pairs, which were fitted to the scattering of fast beams between 1954 and 1974, and mostly come from one review (Leonas, Sov. Phys. Usp. 15, 266 (1973)). At the middles of those curves, from 0.4 to 78 eV, r²SCAN's closest approach is off by a mean 5.4% (the mark was 5%, the signed mean is +3.7% and the worst 13%), CCSD(T)'s by 5.4% and the ZBL formula's by 9.7%. In its changes between pairs, of a mean 0.61 Å, r²SCAN is off by 21% (the mark was a third), with the right sign in 219 of the 222 over 0.1 Å.", "doubts": ["CCSD(T) puts the free Co atom's configuration that is lowest in r²SCAN 0.7 eV over another. So the two methods' curves end in unlike atoms, and r²SCAN's last few eV are less sure, as are the formulas' errors against them.", "Some of these results are doubtful; see the notes after them."], "free_atoms_in_r²SCAN": {"Co": {"spin": 3, "highest_filled_level_eV": -4.22}, "Ba": {"spin": 0, "highest_filled_level_eV": -3.21}}, "energies_eV": [{"distance_Å": 0.3, "r²SCAN": 9135.0, "LDA": 9111.3, "PBE0": 9130.5, "ωB97M-V": 9136.1, "Hartree–Fock": 9150.4, "ZBL": 9462.5, "Kr–C": 9039.8, "Molière": 9549.0}, {"distance_Å": 0.35, "r²SCAN": 6132.4, "LDA": 6111.4, "PBE0": 6129.4, "ωB97M-V": 6134.6, "Hartree–Fock": 6150.8, "ZBL": 6353.4, "Kr–C": 6066.8, "Molière": 6697.9}, {"distance_Å": 0.4, "r²SCAN": 4299.9, "LDA": 4283.1, "PBE0": 4298.4, "ωB97M-V": 4302.7, "Hartree–Fock": 4318.3, "ZBL": 4414.3, "Kr–C": 4203.1, "Molière": 4846.0}, {"distance_Å": 0.45, "r²SCAN": 3042.4, "LDA": 3029.6, "PBE0": 3041.6, "ωB97M-V": 3045.7, "Hartree–Fock": 3056.8, "MP2": 3051.6, "CCSD(T)": 3052.4, "ZBL": 3152.3, "Kr–C": 2987.6, "Molière": 3584.7}, {"distance_Å": 0.5, "r²SCAN": 2166.3, "LDA": 2155.9, "PBE0": 2165.7, "ωB97M-V": 2169.2, "Hartree–Fock": 2178.1, "MP2": 2173.3, "CCSD(T)": 2174.1, "ZBL": 2301.9, "Kr–C": 2169.3, "Molière": 2695.2}, {"distance_Å": 0.6, "r²SCAN": 1174.0, "LDA": 1166.1, "PBE0": 1174.2, "ωB97M-V": 1177.0, "Hartree–Fock": 1186.1, "MP2": 1180.8, "CCSD(T)": 1181.7, "ZBL": 1293.3, "Kr–C": 1203.8, "Molière": 1577.0}, {"distance_Å": 0.7, "r²SCAN": 684.9, "LDA": 678.3, "PBE0": 685.6, "ωB97M-V": 688.0, "Hartree–Fock": 698.6, "MP2": 691.4, "CCSD(T)": 693.0, "ZBL": 765.7, "Kr–C": 704.2, "Molière": 952.4}, {"distance_Å": 0.8, "r²SCAN": 406.7, "LDA": 401.3, "PBE0": 407.7, "ωB97M-V": 409.6, "Hartree–Fock": 419.6, "MP2": 411.7, "CCSD(T)": 413.8, "ZBL": 471.4, "Kr–C": 428.2, "Molière": 587.9}, {"distance_Å": 0.9, "r²SCAN": 240.4, "LDA": 235.9, "PBE0": 241.6, "ωB97M-V": 243.2, "Hartree–Fock": 252.6, "MP2": 243.4, "CCSD(T)": 246.0, "ZBL": 299.1, "Kr–C": 268.0, "Molière": 368.9}, {"distance_Å": 1.0, "r²SCAN": 142.9, "LDA": 139.2, "PBE0": 144.3, "ωB97M-V": 145.5, "Hartree–Fock": 154.3, "MP2": 144.7, "CCSD(T)": 147.3, "ZBL": 194.7, "Kr–C": 171.4, "Molière": 234.3}, {"distance_Å": 1.1, "r²SCAN": 85.92, "LDA": 82.63, "PBE0": 87.19, "ωB97M-V": 88.29, "Hartree–Fock": 96.55, "MP2": 86.85, "CCSD(T)": 89.47, "ZBL": 129.5, "Kr–C": 111.4, "Molière": 150.4}, {"distance_Å": 1.2, "r²SCAN": 51.88, "LDA": 48.93, "PBE0": 53.12, "ωB97M-V": 54.07, "Hartree–Fock": 62.08, "MP2": 52.06, "CCSD(T)": 54.89, "ZBL": 87.78, "Kr–C": 73.36, "Molière": 97.32}, {"distance_Å": 1.3, "r²SCAN": 31.02, "LDA": 28.32, "PBE0": 32.25, "ωB97M-V": 33.11, "Hartree–Fock": 41.1, "MP2": 30.44, "CCSD(T)": 33.65, "ZBL": 60.57, "Kr–C": 48.77, "Molière": 63.42}, {"distance_Å": 1.4, "r²SCAN": 17.97, "LDA": 15.45, "PBE0": 19.22, "ωB97M-V": 20.02, "Hartree–Fock": 28.1, "MP2": 16.62, "CCSD(T)": 20.31, "ZBL": 42.47, "Kr–C": 32.67, "Molière": 41.58}, {"distance_Å": 1.5, "r²SCAN": 9.777, "LDA": 7.39, "PBE0": 11.06, "ωB97M-V": 11.81, "Hartree–Fock": 20.03, "MP2": 7.691, "CCSD(T)": 11.89, "ZBL": 30.22, "Kr–C": 22.03, "Molière": 27.39}, {"distance_Å": 1.6, "r²SCAN": 4.719, "LDA": 2.433, "PBE0": 6.036, "ωB97M-V": 6.762, "Hartree–Fock": 14.7, "MP2": 1.989, "CCSD(T)": 6.651, "ZBL": 21.79, "Kr–C": 14.93, "Molière": 18.13}, {"distance_Å": 1.8, "r²SCAN": 0.046, "LDA": -2.106, "PBE0": 1.432, "ωB97M-V": 2.134, "Hartree–Fock": 8.681, "MP2": -2.511, "CCSD(T)": 2.02, "ZBL": 11.74, "Kr–C": 6.95, "Molière": 8.032}, {"distance_Å": 2.0, "r²SCAN": -1.161, "LDA": -3.122, "PBE0": -0.044, "ωB97M-V": 0.632, "Hartree–Fock": 5.905, "MP2": 1.427, "CCSD(T)": 0.589, "ZBL": 6.577, "Kr–C": 3.278, "Molière": 3.603}, {"distance_Å": 2.2, "r²SCAN": -1.83, "LDA": -3.233, "PBE0": -0.674, "ωB97M-V": 0.012, "Hartree–Fock": 3.822, "MP2": 0.389, "ZBL": 3.801, "Kr–C": 1.563, "Molière": 1.632}], "closest_approach": {"about": "The turning point of a head-on collision with that energy in the centre-of-mass frame, by interpolating each method's energies.", "values": [{"energy_eV": 1, "distance_Å": {"r²SCAN": 1.732, "LDA": 1.642, "PBE0": 1.841, "ωB97M-V": 1.936, "MP2": 2.144, "CCSD(T)": 1.915, "ZBL": 2.723, "Kr–C": 2.322, "Molière": 2.325}, "formulas'_errors_in_%_of_r²SCAN's_distance": {"ZBL": 57.2, "Kr–C": 34.1, "Molière": 34.2}, "of_the_methods_but_Hartree–Fock": {"spread_in_%_of_r²SCAN's_distance": 29.0, "against_ZBL": "all stop the atoms closer together"}}, {"energy_eV": 3, "distance_Å": {"r²SCAN": 1.65, "LDA": 1.585, "PBE0": 1.704, "ωB97M-V": 1.742, "MP2": 1.577, "CCSD(T)": 1.734, "ZBL": 2.289, "Kr–C": 2.024, "Molière": 2.046}, "formulas'_errors_in_%_of_r²SCAN's_distance": {"ZBL": 38.7, "Kr–C": 22.6, "Molière": 24.0}, "of_the_methods_but_Hartree–Fock": {"spread_in_%_of_r²SCAN's_distance": 10.0, "against_ZBL": "all stop the atoms closer together"}}, {"energy_eV": 10, "distance_Å": {"r²SCAN": 1.497, "LDA": 1.462, "PBE0": 1.517, "ωB97M-V": 1.53, "Hartree–Fock": 1.74, "MP2": 1.47, "CCSD(T)": 1.53, "ZBL": 1.854, "Kr–C": 1.704, "Molière": 1.746}, "formulas'_errors_in_%_of_r²SCAN's_distance": {"ZBL": 23.9, "Kr–C": 13.9, "Molière": 16.7}, "of_the_methods_but_Hartree–Fock": {"spread_in_%_of_r²SCAN's_distance": 4.6, "against_ZBL": "all stop the atoms closer together"}}, {"energy_eV": 30, "distance_Å": {"r²SCAN": 1.306, "LDA": 1.29, "PBE0": 1.314, "ωB97M-V": 1.32, "Hartree–Fock": 1.382, "MP2": 1.303, "CCSD(T)": 1.323, "ZBL": 1.502, "Kr–C": 1.422, "Molière": 1.478}, "formulas'_errors_in_%_of_r²SCAN's_distance": {"ZBL": 15.0, "Kr–C": 8.8, "Molière": 13.2}, "of_the_methods_but_Hartree–Fock": {"spread_in_%_of_r²SCAN's_distance": 2.5, "against_ZBL": "all stop the atoms closer together"}}, {"energy_eV": 100, "distance_Å": {"r²SCAN": 1.07, "LDA": 1.063, "PBE0": 1.073, "ωB97M-V": 1.075, "Hartree–Fock": 1.092, "MP2": 1.072, "CCSD(T)": 1.077, "ZBL": 1.166, "Kr–C": 1.126, "Molière": 1.194}, "formulas'_errors_in_%_of_r²SCAN's_distance": {"ZBL": 9.0, "Kr–C": 5.2, "Molière": 11.6}, "of_the_methods_but_Hartree–Fock": {"spread_in_%_of_r²SCAN's_distance": 1.3, "against_ZBL": "all stop the atoms closer together"}}, {"energy_eV": 300, "distance_Å": {"r²SCAN": 0.858, "LDA": 0.855, "PBE0": 0.859, "ωB97M-V": 0.86, "Hartree–Fock": 0.866, "MP2": 0.86, "CCSD(T)": 0.862, "ZBL": 0.899, "Kr–C": 0.875, "Molière": 0.945}, "formulas'_errors_in_%_of_r²SCAN's_distance": {"ZBL": 4.8, "Kr–C": 2.1, "Molière": 10.2}, "of_the_methods_but_Hartree–Fock": {"spread_in_%_of_r²SCAN's_distance": 0.8, "against_ZBL": "all stop the atoms closer together"}}, {"energy_eV": 1000, "distance_Å": {"r²SCAN": 0.629, "LDA": 0.627, "PBE0": 0.629, "ωB97M-V": 0.629, "Hartree–Fock": 0.631, "MP2": 0.63, "CCSD(T)": 0.63, "ZBL": 0.648, "Kr–C": 0.634, "Molière": 0.69}, "formulas'_errors_in_%_of_r²SCAN's_distance": {"ZBL": 3.1, "Kr–C": 0.8, "Molière": 9.8}, "of_the_methods_but_Hartree–Fock": {"spread_in_%_of_r²SCAN's_distance": 0.5, "against_ZBL": "all stop the atoms closer together"}}, {"energy_eV": 3000, "distance_Å": {"r²SCAN": 0.4521, "LDA": 0.4514, "PBE0": 0.452, "ωB97M-V": 0.4522, "Hartree–Fock": 0.4527, "MP2": 0.4524, "CCSD(T)": 0.4525, "ZBL": 0.4577, "Kr–C": 0.4494, "Molière": 0.4809}, "formulas'_errors_in_%_of_r²SCAN's_distance": {"ZBL": 1.2, "Kr–C": -0.6, "Molière": 6.4}, "of_the_methods_but_Hartree–Fock": {"spread_in_%_of_r²SCAN's_distance": 0.2, "against_ZBL": "all stop the atoms closer together"}}]}, "momentum_transfer_cross_section": {"about": "The classical scattering integral of 1 − cos θ over the impact area, at that energy in the centre-of-mass frame, by our own quadrature. A calculated curve counts only where it's positive, so the pair's attraction is left out. The nuclear stopping is the energy that the moving atom loses to one at rest, integrated over the impact area, and so is that area times half its loss in a head-on collision. It's for the elements' mean masses, and leaves out electronic stopping.", "values": [{"energy_eV": 100, "area_Å²": {"r²SCAN": 4.1, "LDA": 4.05, "PBE0": 4.12, "ωB97M-V": 4.13, "MP2": 4.14, "ZBL": 4.97, "Kr–C": 4.59, "Molière": 5.09}, "formulas'_errors_in_%_of_r²SCAN's_area": {"ZBL": 21.2, "Kr–C": 12.0, "Molière": 24.2}, "nuclear_stopping": {"Co on Ba": {"energy_in_the_laboratory_eV": 143, "eV_Å²": {"r²SCAN": 246.0, "ZBL": 299.0}}, "Ba on Co": {"energy_in_the_laboratory_eV": 333, "eV_Å²": {"r²SCAN": 574.0, "ZBL": 696.0}}}}, {"energy_eV": 300, "area_Å²": {"r²SCAN": 2.7, "LDA": 2.68, "PBE0": 2.7, "ωB97M-V": 2.71, "MP2": 2.72, "ZBL": 3.03, "Kr–C": 2.86, "Molière": 3.3}, "formulas'_errors_in_%_of_r²SCAN's_area": {"ZBL": 12.2, "Kr–C": 6.1, "Molière": 22.1}, "nuclear_stopping": {"Co on Ba": {"energy_in_the_laboratory_eV": 429, "eV_Å²": {"r²SCAN": 486.0, "ZBL": 546.0}}, "Ba on Co": {"energy_in_the_laboratory_eV": 999, "eV_Å²": {"r²SCAN": 1130.0, "ZBL": 1270.0}}}}, {"energy_eV": 1000, "area_Å²": {"r²SCAN": 1.54, "LDA": 1.53, "PBE0": 1.54, "ωB97M-V": 1.54, "MP2": 1.55, "ZBL": 1.63, "Kr–C": 1.56, "Molière": 1.85}, "formulas'_errors_in_%_of_r²SCAN's_area": {"ZBL": 6.2, "Kr–C": 1.5, "Molière": 20.2}, "nuclear_stopping": {"Co on Ba": {"energy_in_the_laboratory_eV": 1429, "eV_Å²": {"r²SCAN": 923.0, "ZBL": 980.0}}, "Ba on Co": {"energy_in_the_laboratory_eV": 3330, "eV_Å²": {"r²SCAN": 2150.0, "ZBL": 2280.0}}}}, {"energy_eV": 3000, "area_Å²": {"r²SCAN": 0.816, "LDA": 0.814, "PBE0": 0.816, "ωB97M-V": 0.817, "MP2": 0.819, "ZBL": 0.85, "Kr–C": 0.817, "Molière": 0.958}, "formulas'_errors_in_%_of_r²SCAN's_area": {"ZBL": 4.1, "Kr–C": 0.1, "Molière": 17.4}, "nuclear_stopping": {"Co on Ba": {"energy_in_the_laboratory_eV": 4287, "eV_Å²": {"r²SCAN": 1470.0, "ZBL": 1530.0}}, "Ba on Co": {"energy_in_the_laboratory_eV": 9991, "eV_Å²": {"r²SCAN": 3430.0, "ZBL": 3570.0}}}}]}, "electronic_states": {"about": "In r²SCAN. The screening is the energy as a share of the bare nuclei's repulsion. The spin is the excess of electrons with one spin over those with the other, or 2S. Where S² is well over S(S + 1), the determinant mixes several spin states, and its spin needn't be the true ground state's. Other methods' spins are given where their lowest configuration's differs. A dipole is positive if the second atom's end is. The next configuration's energy is over the lowest's, and is given only where one that was run lies within 1 eV. It has to differ in its numbers of σ, π, δ or φ electrons, or of doubly filled orbitals.", "values": [{"distance_Å": 0.3, "screening": 0.126, "electrons": "32 σ, 34 π, 13 δ, 4 φ", "spin": 3, "S²": 3.76, "highest_filled_level_eV": -3.09, "dipole_D": 0.96, "next_configuration_eV": 0.56, "starts_tried": 21}, {"distance_Å": 0.35, "screening": 0.0986, "electrons": "31 σ, 36 π, 12 δ, 4 φ", "S²": 0.75, "highest_filled_level_eV": -5.45, "dipole_D": 1.06, "starts_tried": 18}, {"distance_Å": 0.4, "screening": 0.079, "electrons": "32 σ, 36 π, 12 δ, 3 φ", "S²": 0.75, "highest_filled_level_eV": -3.95, "dipole_D": -0.39, "starts_tried": 20}, {"distance_Å": 0.45, "screening": 0.0629, "electrons": "32 σ, 36 π, 13 δ, 2 φ", "S²": 1.75, "highest_filled_level_eV": -2.33, "dipole_D": -0.07, "spin_in_other_methods": {"Hartree–Fock": 3, "MP2": 3}, "next_configuration_eV": 0.84, "starts_tried": 23}, {"distance_Å": 0.5, "screening": 0.0497, "electrons": "33 σ, 36 π, 13 δ, 1 φ", "spin": 3, "S²": 3.76, "highest_filled_level_eV": -3.36, "dipole_D": 0.11, "starts_tried": 29}, {"distance_Å": 0.6, "screening": 0.0324, "electrons": "34 σ, 36 π, 13 δ", "S²": 0.75, "highest_filled_level_eV": -3.16, "dipole_D": -0.27, "next_configuration_eV": 0.5, "starts_tried": 19}, {"distance_Å": 0.7, "screening": 0.022, "electrons": "34 σ, 37 π, 12 δ", "S²": 0.75, "highest_filled_level_eV": -1.85, "dipole_D": 2.24, "next_configuration_eV": 0.25, "starts_tried": 20}, {"distance_Å": 0.8, "screening": 0.0149, "electrons": "35 σ, 36 π, 12 δ", "S²": 0.76, "highest_filled_level_eV": -2.12, "dipole_D": -0.07, "next_configuration_eV": 0.78, "starts_tried": 9}, {"distance_Å": 0.9, "screening": 0.00994, "electrons": "35 σ, 36 π, 12 δ", "S²": 0.76, "highest_filled_level_eV": -2.41, "dipole_D": 0.39, "starts_tried": 8}, {"screening": 0.00657, "electrons": "35 σ, 36 π, 12 δ", "S²": 0.76, "highest_filled_level_eV": -2.61, "dipole_D": 1.66, "starts_tried": 8}, {"distance_Å": 1.1, "screening": 0.00434, "electrons": "35 σ, 36 π, 12 δ", "S²": 0.75, "highest_filled_level_eV": -2.68, "dipole_D": 2.99, "starts_tried": 8}, {"distance_Å": 1.2, "screening": 0.00286, "electrons": "35 σ, 36 π, 12 δ", "S²": 0.75, "highest_filled_level_eV": -2.66, "dipole_D": 4.02, "starts_tried": 6}, {"distance_Å": 1.3, "screening": 0.00185, "electrons": "35 σ, 36 π, 12 δ", "S²": 0.75, "highest_filled_level_eV": -2.64, "dipole_D": 4.65, "starts_tried": 6}, {"distance_Å": 1.4, "screening": 0.00116, "electrons": "35 σ, 36 π, 12 δ", "S²": 0.75, "highest_filled_level_eV": -2.63, "dipole_D": 5.03, "starts_tried": 8}, {"distance_Å": 1.5, "screening": 0.000674, "electrons": "35 σ, 36 π, 12 δ", "S²": 0.75, "highest_filled_level_eV": -2.66, "dipole_D": 5.26, "starts_tried": 13}, {"distance_Å": 1.6, "screening": 0.000347, "electrons": "35 σ, 36 π, 12 δ", "S²": 0.75, "highest_filled_level_eV": -2.72, "dipole_D": 5.38, "starts_tried": 13}, {"distance_Å": 1.8, "screening": 3.8e-06, "electrons": "35 σ, 36 π, 12 δ", "S²": 0.76, "highest_filled_level_eV": -2.91, "dipole_D": 5.5, "starts_tried": 14}, {"distance_Å": 2.0, "screening": -0.000107, "electrons": "36 σ, 36 π, 11 δ", "S²": 0.9, "highest_filled_level_eV": -3.09, "dipole_D": 4.82, "spin_in_other_methods": {"Hartree–Fock": 3, "MP2": 3}, "next_configuration_eV": 0.11, "starts_tried": 17}, {"distance_Å": 2.2, "screening": -0.000185, "electrons": "36 σ, 36 π, 11 δ", "S²": 1.03, "highest_filled_level_eV": -3.2, "dipole_D": 5.15, "next_configuration_eV": 0.91, "starts_tried": 16}]}, "convergence_with_the_basis": [{"distance_Å": 0.45, "r²SCAN_eV": {"double_zeta": 3102.4, "triple_zeta": 3042.4, "quadruple_zeta": 3028.4}, "triple_over_quadruple_in_%": 0.5}, {"distance_Å": 0.9, "r²SCAN_eV": {"double_zeta": 246.4, "triple_zeta": 240.4, "quadruple_zeta": 239.7}, "triple_over_quadruple_in_%": 0.3}, {"distance_Å": 1.3, "r²SCAN_eV": {"double_zeta": 32.41, "triple_zeta": 31.02, "quadruple_zeta": 30.74}, "triple_over_quadruple_in_%": 0.9}, {"distance_Å": 1.6, "r²SCAN_eV": {"double_zeta": 5.064, "triple_zeta": 4.719, "quadruple_zeta": 4.629}, "triple_over_quadruple_in_%": 1.9}], "against_VASP": {"about": "How close VASP's PAW files can come. These are other runs than those above: r²SCAN without spin and with Fermi smearing of 0.3 eV, for the pair and its atoms, so that both codes treat spin and occupations alike. The values are free energies. VASP had its PBE-made files, a cubic box of 11 Å and the stated cutoff. Its error is against PySCF with all electrons, and includes those of its frozen cores, its overlapping spheres, its cutoff and its box, and that of PySCF's basis. The box's reached 3.5% in tests with Cs, at 3 eV. VASP's error is given as a percentage only where the all-electron repulsion is over 3 eV. A null is a run that didn't converge or finish, as VASP's may not where its spheres overlap far.", "values": [{"distance_Å": 1.0, "all_electrons_eV": 141.4, "VASP_eV": {"Co and Ba_sv at 400 eV": 183.6, "Co_pv and Ba_sv at 400 eV": 263.9, "Co_sv_GW and Ba_sv_GW at 900 eV": 164.0}, "error_in_%": {"Co and Ba_sv at 400 eV": 29.8, "Co_pv and Ba_sv at 400 eV": 86.5, "Co_sv_GW and Ba_sv_GW at 900 eV": 15.9}}, {"distance_Å": 1.1, "all_electrons_eV": 84.45, "VASP_eV": {"Co and Ba_sv at 400 eV": 125.0, "Co_pv and Ba_sv at 400 eV": 172.8, "Co_sv_GW and Ba_sv_GW at 900 eV": 95.61}, "error_in_%": {"Co and Ba_sv at 400 eV": 48.0, "Co_pv and Ba_sv at 400 eV": 104.7, "Co_sv_GW and Ba_sv_GW at 900 eV": 13.2}}, {"distance_Å": 1.2, "all_electrons_eV": 50.43, "VASP_eV": {"Co and Ba_sv at 400 eV": 83.49, "Co_pv and Ba_sv at 400 eV": 110.5, "Co_sv_GW and Ba_sv_GW at 900 eV": 54.86}, "error_in_%": {"Co and Ba_sv at 400 eV": 65.6, "Co_pv and Ba_sv at 400 eV": 119.1, "Co_sv_GW and Ba_sv_GW at 900 eV": 8.8}}, {"distance_Å": 1.3, "all_electrons_eV": 29.58, "VASP_eV": {"Co and Ba_sv at 400 eV": 53.54, "Co_pv and Ba_sv at 400 eV": 67.97, "Co_sv_GW and Ba_sv_GW at 900 eV": 30.98}, "error_in_%": {"Co and Ba_sv at 400 eV": 81.0, "Co_pv and Ba_sv at 400 eV": 129.8, "Co_sv_GW and Ba_sv_GW at 900 eV": 4.7}}, {"distance_Å": 1.4, "all_electrons_eV": 16.54, "VASP_eV": {"Co and Ba_sv at 400 eV": 32.61, "Co_pv and Ba_sv at 400 eV": 39.7, "Co_sv_GW and Ba_sv_GW at 900 eV": 16.89}, "error_in_%": {"Co and Ba_sv at 400 eV": 97.2, "Co_pv and Ba_sv at 400 eV": 140.0, "Co_sv_GW and Ba_sv_GW at 900 eV": 2.1}}, {"distance_Å": 1.5, "all_electrons_eV": 8.351, "VASP_eV": {"Co and Ba_sv at 400 eV": 18.66, "Co_pv and Ba_sv at 400 eV": 21.72, "Co_sv_GW and Ba_sv_GW at 900 eV": 8.422}, "error_in_%": {"Co and Ba_sv at 400 eV": 123.4, "Co_pv and Ba_sv at 400 eV": 160.1, "Co_sv_GW and Ba_sv_GW at 900 eV": 0.8}}, {"distance_Å": 1.6, "all_electrons_eV": 3.291, "VASP_eV": {"Co and Ba_sv at 400 eV": 9.754, "Co_pv and Ba_sv at 400 eV": 10.85, "Co_sv_GW and Ba_sv_GW at 900 eV": 3.32}, "error_in_%": {"Co and Ba_sv at 400 eV": 196.4, "Co_pv and Ba_sv at 400 eV": 229.8, "Co_sv_GW and Ba_sv_GW at 900 eV": 0.9}}, {"distance_Å": 1.8, "all_electrons_eV": -1.437, "VASP_eV": {"Co and Ba_sv at 400 eV": 1.145, "Co_pv and Ba_sv at 400 eV": 1.182, "Co_sv_GW and Ba_sv_GW at 900 eV": -1.396}}, {"distance_Å": 2.0, "all_electrons_eV": -2.764, "VASP_eV": {"Co and Ba_sv at 400 eV": -1.612, "Co_pv and Ba_sv at 400 eV": -1.618, "Co_sv_GW and Ba_sv_GW at 900 eV": -2.721}}, {"distance_Å": 2.2, "all_electrons_eV": -2.968, "VASP_eV": {"Co and Ba_sv at 400 eV": -2.402, "Co_pv and Ba_sv at 400 eV": -2.4, "Co_sv_GW and Ba_sv_GW at 900 eV": -2.923}}]}, "notes_on_the_results": {"doubts": ["At 2 Å a coupled-cluster amplitude is over 0.25, so one determinant describes the pair poorly, and MP2 and CCSD(T) are less sure there.", "At 1.4, 1.5, 1.6, 1.8 Å MP2 is over 1.5 eV and over 10% from CCSD(T), so its second order isn't enough there."]}, "run_times": ["a free atom's levels in PySCF, in r²SCAN and then Hartree–Fock, to choose its frozen core, 2 runs (1 atoms): 6 to 7 s each on 16 vCPUs (AMD EPYC).", "all-electron runs of a free atom in PySCF: a search of its configurations in r²SCAN, and then LDA, PBE0, ωB97M-V, Hartree–Fock, MP2 and CCSD(T), 2 runs (1 atoms): 96 to 113 s each on 16 vCPUs (AMD EPYC, Intel Xeon).", "all-electron runs of the pair at each distance in PySCF: a search of its configurations in r²SCAN, and then LDA, PBE0, ωB97M-V, Hartree–Fock, MP2 and CCSD(T) (2 atoms): 7,984 s on 32 vCPUs (AMD EPYC).", "a search of the pair's configurations, in all-electron Hartree–Fock in PySCF (2 atoms): 6,065 s on 16 vCPUs (AMD EPYC).", "all-electron runs of a free atom in PySCF, from each high-spin filling of its s and d orbitals: r²SCAN, LDA, PBE0, ωB97M-V, Hartree–Fock, MP2 and CCSD(T) (1 atoms): 125 s on 16 vCPUs (AMD EPYC).", "all-electron r²SCAN single points without spin in PySCF, of the pair and its atoms (2 atoms): 326 s on 16 vCPUs (AMD EPYC)."]}